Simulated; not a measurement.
{"formula": "K2Mo2O7", "space_group": "P-1", "property": "effective masses", "method": {"name": "r²SCAN without spin–orbit coupling or phonons, as the bare bands' conductivity masses, averaged over each edge's carriers at 300 K", "program": "The DFT code and BoltzTraP2 26.3.1"}, "notes": ["A carrier's mass is the harmonic mean over directions.", "The distance to the next band is the least at one k-point, among the states within 0.1 eV of the edge.", "Values are capped at 50 mₑ. A heavier mass is only rough, and the interpolation's noise can make it far too light.", "Coordinates of k are in the reciprocal axes of the conventional cell.", "The remaining notes are on the crystal's structure and ground state.", "In a wide-gap oxide of Ti, V, Nb, Ta, Mo or W, the gap in r²SCAN is typically 0 to 15% below the measured edge of absorption, by our tests."], "caution": "Some of these results are doubtful; see the notes after them.", "values": {"electron_mass_mₑ": 6.7, "electron_masses_by_direction_mₑ": {"at 22° from the normal to the ac plane": 3.9, "at 19° from [1−1−1]": 5.8, "at 6° from [101]": "over 50"}, "electron_density_of_states_mass_mₑ": 9.6, "effective_density_of_conduction_states_at_300_K_per_cm3": 7.4e+20, "conduction_bottom_at": "near k = (0.43, −0.36, 0.48)", "distance_to_the_next_conduction_band_eV": 0.04, "hole_mass_mₑ": 14, "hole_masses_by_direction_mₑ": {"at 17° from [1−1−1]": 6.3, "at 18° from [110]": 36, "at 11° from [1−11]": 42}, "hole_density_of_states_mass_mₑ": 13, "effective_density_of_valence_states_at_300_K_per_cm3": 1.2e+21, "valence_top_at": "near k = (0.43, −0.36, 0.48)", "distance_to_the_next_valence_band_eV": 0.01}, "structure": {"cell": {"a": 6.979, "b": 7.244, "c": 7.56, "alpha": 82.08, "beta": 68.34, "gamma": 85.66}, "sites": [["K", "2i", 0.1943, 0.3374, 0.3445], ["K", "2i", 0.2612, 0.8805, 0.0641], ["Mo", "2i", 0.2531, 0.4121, 0.8074], ["Mo", "2i", 0.3269, 0.8497, 0.5535], ["O", "2i", 0.0109, 0.5901, 0.1492], ["O", "2i", 0.1183, 0.9608, 0.7107], ["O", "2i", 0.2136, 0.708, 0.4531], ["O", "2i", 0.3232, 0.2703, 0.9814], ["O", "2i", 0.3511, 0.6494, 0.7665], ["O", "2i", 0.3789, 0.3142, 0.593], ["O", "2i", 0.4431, 0.0312, 0.3579]], "relaxed_in": "r²SCAN", "starting_structure": "a measured one from the Crystallography Open Database"}, "ground_state": {"method": "r²SCAN", "program": "dft", "energy_above_hull_meV_per_atom": 0, "magnetic_order": "none"}, "notes_on_the_results": {"notes": ["Electrons, whose edge lies at a point near k = (0.43, −0.36, 0.48): 3.86 mₑ at 22° from the normal to the ac plane, 5.82 at 19° from [1−1−1] and 51 at 6° from [101], with a harmonic mean of 6.65. Their density-of-states mass, with all bands and valleys, is 9.58 mₑ. At the edge's own wavevector, the next band lies 0.17 eV higher. Among the states within 0.1 eV of the edge, that vertical distance falls to about 0.04 eV."], "on_the_method": {"known_error": "We have no test on bands as narrow as its electrons' and holes', whose masses depend strongly on the functional, and whose real carriers often hop as small polarons."}}, "run_times": {"this_property": ["r²SCAN single point with band energies, 5 runs (22 atoms, 36 k-points): from 12 s (bands at 76 k-points) to 38 s (bands at 320 k-points) on 16 vCPUs (AMD EPYC), summing to 1.9 min.", "r²SCAN single point with band energies (22 atoms, 36 k-points, bands at 1 k-point): 22 s on 4 vCPUs (AMD EPYC).", "BoltzTraP2, band interpolation and Boltzmann transport (22 atoms, 11 bands, 584 irreducible k-points): 10 s on 4 vCPUs (AMD EPYC).", "Together these used 33 vCPU-minutes."]}}